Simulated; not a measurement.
{"formula": "Au2CuGe", "space_group": "P4/mmm", "property": "orbital make-up of the electronic states", "method": {"name": "r²SCAN, with Löwdin's projections of the states", "program": "our DFT code", "known_error": "In our tests on 61 crystals, our DFT code and VASP agreed within 0.05 eV on a centre and 1 point on a share nine times in ten, but another choice of orbitals often changes a share by 10 to 60% of itself, and typically moves a centre by 0.1 eV, or by 0.3 for an early metal's d and 0.7 for a metal's p."}, "notes": ["Our DFT code projects the states on free atoms' orbitals, made orthogonal by Löwdin's method, and our own script averages over energy, so counts and shares are approximate.", "A shell's centre is the mean energy of the middle 80% of its filled states, over all its element's atoms, and its marks are the means around their 10% and 90% points. Its count includes its share of the bonds, so a formally empty shell has one too.", "Energies are from the Fermi level, and states are counted down to −12 eV, or −17 for Ge 4s and Ge 4p. A shell may have gaps between its marks, so its centre is a mean and needn't be a level. Weight in a distant band can pull a mark far out, and the centre too.", "Densities of states are of both spins, and are converged to about 5%, except beside narrow peaks and in dips. Those at the Fermi level are averaged over about 0.1 eV, so beside a steep edge they take in its tail.", "The rest of the states lies in shells that aren't named, such as most elements' outer s, or in no orbital, as between the atoms. Most metals' empty p shells aren't projected on, so their neighbours' counts and shares take in part of that weight.", "These states are calculated without spin–orbit coupling, which would split Au 5d."], "values": {"filled_shells": {"Au 5d": {"electrons_per_atom": 9.7, "centre_eV": -4.86, "lower_mark_eV": -6.5, "upper_mark_eV": -2.8}, "Cu 3d": {"electrons_per_atom": 9.8, "centre_eV": -2.54, "lower_mark_eV": -4.3, "upper_mark_eV": -1.9}, "Ge 4s": {"electrons_per_atom": 1.8, "centre_eV": -7.98, "lower_mark_eV": -11.2, "upper_mark_eV": -1.4}, "Ge 4p": {"electrons_per_atom": 2.8, "centre_eV": -4.31, "lower_mark_eV": -7.8, "upper_mark_eV": -0.7}}, "states_at_the_fermi_level_per_eV_per_atom": 0.28, "mean_states_per_eV_per_atom_in_ranges_from_the_fermi_level": {"−1.5 to 0 eV": 0.37, "−0.3 to 0 eV": 0.32, "0 to 0.3 eV": 0.26, "0 to 1.5 eV": 0.28}, "shares_at_the_fermi_level_percent": {"Ge 4p": 34, "Au 5d": 15, "Cu 3d": 8, "Ge 4s": 6, "the rest": 36}, "states_at_the_fermi_level_per_eV_per_atom_of_its_element": {"Au 5d": 0.085, "Cu 3d": 0.093, "Ge 4s": 0.069, "Ge 4p": 0.39}}, "structure": {"cell": {"a": 3.391, "c": 5.649}, "sites": [["Au", "2g", 0, 0, 0.2406], ["Cu", "1c", 0.5, 0.5, 0], ["Ge", "1d", 0.5, 0.5, 0.5]], "relaxed_in": "r²SCAN", "starting_structure": "a calculated one from the Alexandria database"}, "ground_state": {"method": "r²SCAN", "program": "our DFT code", "energy_above_hull_meV_per_atom": 137, "magnetic_order": "none"}, "notes_on_the_results": {"notes": ["Within 1.5 eV of the Fermi level the density of states, per eV and atom and averaged over about 0.1 eV, is highest (0.49) at the lower end of that range. Within 1.5 eV of the Fermi level it is lowest (0.22) at +0.40 eV."]}, "run_times": {"this_property": ["Our DFT code, r²SCAN single point with density of states (4 atoms, 847 k-points, 4,332-point k-mesh for the density of states): 20 s on 4 vCPUs (AMD EPYC)."]}}